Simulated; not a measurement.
{"formula": "CuZn", "space_group": "Pm-3m", "property": "surface energy and work function", "of": {"face": "(1 1 0)", "termination": "CuZn, with CuZn at 2.06 Å beneath it as cut"}, "method": {"name": "r²SCAN on a slab", "program": "dft", "known_error": "In our r²SCAN tests, work functions were 0.2 eV too low on average and up to 0.7 (37 faces of 16 crystals), and five elements' mean surface energies within 21% of measurement; compounds' are untested."}, "notes": ["The surface stress is rough: in our test on one face of a metal, it went from 0.8 to 1.9 N/m with the mesh and the thickness.", "The cut breaks 33.2 Cu–Zn (2.53 Å), 16.6 Cu–Cu (2.92 Å) and 16.6 Zn–Zn (2.92 Å) bonds per nm², for the two new faces together.", "The slab is bare and stoichiometric. A learned potential (PET-OMat) chose its cut and starting positions, from which r²SCAN relaxed it. A reconstruction may have been missed, and no other thickness was tried."], "caution": "The crystal's structure or ground state is in some doubt; see the notes after the results.", "structure": {"cell": {"a": 2.919}, "sites": [["Cu", "1a", 0, 0, 0], ["Zn", "1b", 0.5, 0.5, 0.5]], "relaxed_in": "r²SCAN", "starting_structure": "a measured one from the Crystallography Open Database", "slab": {"atoms": 16, "thickness_A": 16.5, "surface_cell": {"a": 2.92, "b": 4.13, "gamma": 90.0}}}, "values": {"surface_energy_J_per_m2": 1.35, "work_function_eV": 4.78, "tensile_surface_stress_averaged_over_directions_N_per_m": 2.6, "outer_atoms_move_out_from_slab_middle_A": {"Cu": -0.09, "Zn": 0.12}}, "ground_state": {"method": "r²SCAN", "program": "dft", "energy_above_hull_meV_per_atom": 2, "magnetic_order": "none"}, "notes_on_the_results": {"notes": ["The remaining notes are on the crystal's structure and ground state.", "Learned potentials relaxed some other structures of this formula and put them higher, and DFT didn't calculate them, so one may still be lower."]}, "run_times": {"this_property": ["The learned potential PET-OMat, first guess at the structure, which DFT may not use (2 atoms): 7 s on 4 vCPUs (AMD EPYC).", "The learned potential PET-OMat, screening and relaxations of candidate slabs, 3 runs (at most 112 atoms): from 17 s (1 face) to 99 s (7 faces) on 16 vCPUs (AMD EPYC), summing to 2.5 min.", "r²SCAN relaxation in a fixed cell, 6 runs (cell with vacuum): from 9 s (10 atoms, 169 k-points, 4 steps) to 70 s (36 atoms, 54 k-points, 7 steps) on 16 vCPUs (AMD EPYC), summing to 3.2 min.", "r²SCAN single point, 5 runs (cell with vacuum): from 20 s (18 atoms, 196 k-points) to 74 s (36 atoms, 112 k-points) on 16 vCPUs (AMD EPYC), summing to 3.4 min.", "r²SCAN single point, 6 runs: from 11 s (2 atoms, 8,303 k-points) to 59 s (4 atoms, 4,368 k-points) on 4 vCPUs (AMD EPYC), summing to 2.7 min.", "Together these used 2.6 vCPU-hours.", "These runs were for 6 cuts of its faces together."]}}